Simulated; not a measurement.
{"formula": "BaSiN2", "space_group": "Cmce", "property": "relaxed structure and formation energy", "method": {"name": "r²SCAN", "program": "dft", "known_error": "On compounds other than oxides and halides in our tests, it missed measured formation enthalpies by 0.06 eV per atom and volumes by 1.6% on average. Its competing phases and elements may have used any of our builds. Put on one zero, their energies agreed within 0.13 meV per atom in nine of ten, but about one magnetic run in fifty ended in another state."}, "notes": ["A learned potential took the relaxation's first steps, and DFT finished it. No distortion of lower symmetry was looked for, except any that an order of spins or orbitals brings, so the crystal may be unstable against one.", "The hull is built from a list of measured and predicted phases of these elements, in the same method. Most of those were relaxed by a learned potential and then loosely by DFT, which in a few left the potential's cell as it was.", "A label such as N1 counts that element's sites, in the structure's order.", "The formation energy is relative to bcc Ba, diamond Si and N₂ molecules.", "The gap in r²SCAN is typically 20 to 30% too narrow, by our tests."], "structure": {"cell": {"a": 5.612, "b": 11.447, "c": 7.594}, "sites": [["Ba", "8f", 0, 0.1639, 0.0639], ["Si", "8f", 0, 0.0487, 0.6402], ["N", "8e", 0.25, 0.4045, 0.25], ["N", "8f", 0, 0.1012, 0.4201]], "relaxed_in": "r²SCAN", "before_relaxation": {"source": "a measured one from the Crystallography Open Database", "space_group": "Cmce", "cell": {"a": 5.605, "b": 11.361, "c": 7.585}, "sites": [["Ba", "8f", 0, 0.1644, 0.0652], ["Si", "8f", 0, 0.0494, 0.6404], ["N", "8e", 0.25, 0.4022, 0.25], ["N", "8f", 0, 0.1019, 0.4192]]}}, "values": {"formation_energy_eV_per_atom": -1.372, "energy_above_hull_meV_per_atom": 0, "cohesive_energy_eV_per_atom": 5.44, "band_gap_eV": 3.42, "gap_is_direct": false, "least_direct_gap_eV": 3.57, "density_g_per_cm3": 5.27, "volume_Å3_per_atom": 15.24, "magnetic_order": "none", "dimensions_of_bonding": 3, "is_polar": false, "nearest_neighbours_Å": {"Si–N": 1.72, "Ba–N": 2.8}, "neighbours": {"Ba": "8 N (6 at 2.80 to 2.90 and 2 at 3.40 Å) and 2 Si at 3.31 and 3.34 Å [2 more N at 3.58 Å]", "Si": "4 N (2 at 1.72 and 2 at 1.78 Å) and 1 Si at 2.40 Å [SiN₄ tetrahedron, angles 95 to 115°]", "N1": "2 Si at 1.72 Å (144° apart) and 4 Ba (2 at 2.87 and 2 at 3.40 Å)", "N2": "2 Si at 1.78 Å (85° apart) and 4 Ba (1 at 2.80 and 3 at 2.90 Å)"}, "shortest_distances_of_other_pairs_Å": {"Ba–Ba": 3.56}, "lowest_mixture_of_other_formulas": [{"formula": "Ba2Si5N8", "space_group": "Pmn2_1", "share_of_atoms": 0.536, "formation_energy_eV_per_atom": -1.373, "structure_is_from": "the Materials Project"}, {"formula": "Ba5Si2N6", "space_group": "P2_12_12_1", "share_of_atoms": 0.464, "formation_energy_eV_per_atom": -1.086, "structure_is_from": "the Materials Project"}], "energy_above_that_mixture_meV_per_atom": -133}, "measured": ["Measured at 150 K: a = 5.605 Å, b = 11.361 Å and c = 7.585 Å (Gál et al., Inorganic Chemistry, 2004; COD 4311195). The relaxed volume is 1.0% larger. In the measured cell, the relaxed fractional coordinates put every atom within 0.03 Å of its measured place.", "The measured optical gap is about 4.1 eV, at an unstated temperature, taken here to be of the form with space group Cmce (Duan et al., Chemistry of Materials, 2008).", "Measured: volume 15.09 Å³/atom (150 K, diffraction)."], "notes_on_the_results": {"notes": ["Through its 8 N, Ba shares faces with 6 Ba and 1 Si, edges with 3 Si, and corners with 4 Ba and 7 Si. Through its 4 N, Si shares a face with 1 Ba, edges with 3 Ba and 1 Si, and corners with 7 Ba and 2 Si (Si–N–Si 144°).", "Learned potentials relaxed some other structures of this formula and put them higher, and DFT didn't calculate them. The nearest is in space group Pna2_1, and is estimated to lie about 95 meV per atom higher.", "The relaxed crystal is itself among the listed phases, one from the Materials Project, and the Materials Project or the COD lists a sample in its space group.", "No moments survive from a start with parallel spins.", "The band gap is indirect, from the zone-boundary point k = (0, 1, 0) to a point near k = (0.2, 0.5, 0). The least direct gap lies at a point near k = (0, 0.59, 0). Here k is in the reciprocal axes of the conventional cell."]}, "run_times": {"relaxation_and_ground_state": ["r²SCAN single point, 2 runs (16 atoms): 12 s (160 k-points) and 16 s (45 k-points, spin-polarised) on 4 vCPUs.", "r²SCAN relaxation (16 atoms, 45 k-points, 5 steps): 7 s on 4 vCPUs (AMD EPYC 9R45).", "r²SCAN single point with band energies (16 atoms, 45 k-points, bands at 68 k-points): 9 s on 16 vCPUs (AMD EPYC).", "r²SCAN single point with band energies, 2 runs (16 atoms, 45 k-points): 8 s (bands at 6 k-points) and 10 s (bands at 20 k-points) on 4 vCPUs (AMD EPYC).", "Together these used 5.9 vCPU-minutes."]}}